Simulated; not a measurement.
{"material": "amorphous Ta₀.₉La₀.₁O₂.₄ on Si", "family": "amorphous insulators on silicon, germanium and other cubic channels", "design": {"channel": "Si", "host": "Ta", "guest": "La", "share": 0.1, "nitrogen": 0}, "what": "one cell of amorphous Ta₀.₉La₀.₁O₂.₄", "formula": "La3Ta27O72", "method": "Quenched from the melt with the learned potential PET-MAD, which also gave the vibrations, and relaxed with its cell in r²SCAN (our DFT code). The gap with vibrations is from one snapshot, so its difference from the gap at rest is noisy. A gap is at Γ. It passes over one filled level for every 20 anions, and up to as many empty ones that are spread over fewer than ten atoms. The optical permittivity is from r²SCAN in VASP.", "check_against_measurements": {"summary": "This method failed its check, against internal photoemission from one group on 12 channels and photoemission from seven groups on silicon. Between channels, a change in the insulator's conduction edge over the channel's valence edge was 0.68 eV off (root mean square), where 0.5 was allowed and predicting no change gives 0.70. A change of insulator was 0.69 eV off for electrons, against 0.64, and 0.87 for holes, against 0.92. Without silica, both were about twice as far off as predicting no change. Against internal photoemission, the conduction edges of insulators other than silica lay 0.5 eV too low on silicon, on average, and 0.5 eV too high on germanium. Barriers for holes were 0.7 eV too high on average, and Al₂O₃'s and HfO₂'s on silicon 0.9 to 2.3 eV too high. Nine of the alloy channels weren't compared, SiGe among them. The channel's gap, which the barrier for electrons subtracts, is unchecked, as are the density, the permittivity and the bonds.", "properties": {}}, "caveats": ["By our own rule, a cell is partly crystallised if its cations' strongest Bragg peak is over half a perfect crystal's. Glassy ones have 0.15 to 0.4 of it, and some lie between.", "The hybrid's gaps of these glasses can miss those of real films by about 2 eV either way. Silica's is 9.9 eV against a measured 8.9 (Afanas'ev and Stesmans, 2000)."], "quench_ps": 14.1, "partly_crystallised": false, "density_g_cm3": 7.321, "optical_permittivity_zz": 4.25, "gap_ev": {"r2scan": 3.981, "hse06": 5.044, "dielectric_dependent_pbe0": 5.675, "dielectric_dependent_pbe0_with_vibrations": 5.426}, "cations": {"La": {"anions_around": 7.0, "median_bond_angstrom": 2.519}, "Ta": {"anions_around": 5.741, "median_bond_angstrom": 1.966}}, "largest_force_left_ev_angstrom": 0.039, "structure_from_learned_potential": {"lattice_angstrom": [[11.372, 0.0, 0.0], [0.0, 11.372, 0.0], [0.0, 0.0, 11.372]], "sites_fractional": [["La", 0.6167, 0.1302, 0.0107], ["Ta", 0.0437, 0.3997, 0.1081], ["O", 0.3922, 0.2292, 0.9813], ["O", 0.4866, 0.274, 0.7535], ["Ta", 0.8253, 0.0348, 0.7746], ["O", 0.3435, 0.6869, 0.6751], ["O", 0.1986, 0.0995, 0.7871], ["Ta", 0.9276, 0.1048, 0.0722], ["O", 0.8485, 0.9496, 0.6269], ["O", 0.48, 0.4339, 0.3738], ["La", 0.4128, 0.9542, 0.3876], ["O", 0.6296, 0.1729, 0.5574], ["O", 0.6323, 0.916, 0.1711], ["O", 0.7746, 0.8951, 0.8549], ["Ta", 0.0854, 0.4162, 0.786], ["Ta", 0.816, 0.6137, 0.6948], ["O", 0.2844, 0.5048, 0.4508], ["O", 0.4753, 0.7517, 0.0647], ["O", 0.2913, 0.0663, 0.5435], ["O", 0.9523, 0.2544, 0.1306], ["Ta", 0.7958, 0.9411, 0.2247], ["O", 0.5083, 0.7823, 0.8076], ["O", 0.7601, 0.5617, 0.8458], ["O", 0.181, 0.2914, 0.0971], ["O", 0.9557, 0.024, 0.2285], ["O", 0.4965, 0.7702, 0.3153], ["O", 0.497, 0.6259, 0.5153], ["O", 0.0776, 0.4257, 0.2723], ["Ta", 0.3829, 0.353, 0.8727], ["O", 0.5148, 0.976, 0.9552], ["Ta", 0.6908, 0.1605, 0.404], ["Ta", 0.8847, 0.3349, 0.6044], ["O", 0.0171, 0.4271, 0.4948], ["Ta", 0.1784, 0.396, 0.4047], ["Ta", 0.939, 0.5698, 0.4394], ["O", 0.2934, 0.8824, 0.8006], ["O", 0.5851, 0.5859, 0.2646], ["O", 0.8217, 0.5075, 0.5499], ["O", 0.7747, 0.7763, 0.2569], ["Ta", 0.2179, 0.7265, 0.7683], ["Ta", 0.9795, 0.8588, 0.5756], ["O", 0.9225, 0.6879, 0.995], ["O", 0.4973, 0.8721, 0.5614], ["O", 0.9086, 0.7355, 0.7603], ["Ta", 0.4243, 0.6038, 0.3693], ["O", 0.294, 0.7163, 0.3815], ["O", 0.222, 0.7387, 0.1605], ["O", 0.0988, 0.8183, 0.899], ["O", 0.839, 0.1211, 0.9336], ["O", 0.7106, 0.6632, 0.0832], ["Ta", 0.2824, 0.6079, 0.0715], ["O", 0.8341, 0.1921, 0.6996], ["Ta", 0.87, 0.6492, 0.152], ["Ta", 0.4197, 0.8508, 0.9315], ["O", 0.0578, 0.0386, 0.5736], ["O", 0.1151, 0.8027, 0.6538], ["Ta", 0.582, 0.4091, 0.251], ["O", 0.3655, 0.5562, 0.2044], ["O", 0.7622, 0.0977, 0.1493], ["Ta", 0.1679, 0.9772, 0.9006], ["O", 0.2809, 0.3165, 0.3014], ["O", 0.6821, 0.3027, 0.8888], ["O", 0.6577, 0.0875, 0.793], ["O", 0.6742, 0.6868, 0.659], ["O", 0.6934, 0.3077, 0.3171], ["O", 0.5158, 0.473, 0.8623], ["O", 0.7733, 0.0155, 0.375], ["Ta", 0.6614, 0.4589, 0.9292], ["O", 0.1352, 0.5396, 0.0702], ["Ta", 0.3256, 0.241, 0.1576], ["O", 0.9022, 0.4901, 0.1044], ["O", 0.1641, 0.2503, 0.4907], ["O", 0.8508, 0.5604, 0.3065], ["O", 0.8506, 0.2456, 0.4741], ["O", 0.043, 0.2844, 0.6799], ["O", 0.0178, 0.8716, 0.4192], ["O", 0.9821, 0.9788, 0.8221], ["O", 0.9008, 0.7068, 0.5432], ["O", 0.0845, 0.6406, 0.4116], ["O", 0.2879, 0.9479, 0.0057], ["Ta", 0.598, 0.7464, 0.1807], ["Ta", 0.5093, 0.7376, 0.643], ["La", 0.1008, 0.0759, 0.3523], ["O", 0.3326, 0.4625, 0.9835], ["O", 0.145, 0.5738, 0.7834], ["O", 0.4903, 0.2917, 0.175], ["O", 0.6452, 0.44, 0.0894], ["O", 0.2481, 0.3503, 0.776], ["O", 0.2113, 0.9197, 0.3249], ["O", 0.3023, 0.6968, 0.9247], ["Ta", 0.1741, 0.1379, 0.6251], ["Ta", 0.9206, 0.8273, 0.9112], ["O", 0.0809, 0.064, 0.0172], ["O", 0.9388, 0.4764, 0.7252], ["Ta", 0.1489, 0.7653, 0.3081], ["O", 0.8787, 0.9114, 0.0608], ["Ta", 0.6417, 0.2353, 0.7127], ["O", 0.0374, 0.3731, 0.9302], ["O", 0.5534, 0.1043, 0.3457], ["O", 0.7238, 0.3725, 0.6683], ["O", 0.309, 0.0974, 0.2211], ["O", 0.0003, 0.7318, 0.2167]]}, "structure_after_r2scan": {"lattice_angstrom": [[11.308, -0.093, -0.108], [-0.093, 11.246, -0.398], [-0.108, -0.398, 11.529]], "sites_fractional": [["La", 0.6221, 0.1527, 0.0116], ["Ta", 0.0422, 0.3984, 0.1047], ["O", 0.3866, 0.2417, 0.9756], ["O", 0.4902, 0.3012, 0.7465], ["Ta", 0.8257, 0.0445, 0.7754], ["O", 0.3429, 0.6836, 0.6675], ["O", 0.1947, 0.0931, 0.7843], ["Ta", 0.9352, 0.1013, 0.0694], ["O", 0.8623, 0.966, 0.6242], ["O", 0.4639, 0.421, 0.3637], ["La", 0.4302, 0.9498, 0.423], ["O", 0.6381, 0.1751, 0.5682], ["O", 0.6295, 0.9087, 0.1701], ["O", 0.773, 0.8973, 0.8382], ["Ta", 0.1043, 0.413, 0.7977], ["Ta", 0.7989, 0.5758, 0.7161], ["O", 0.2855, 0.5093, 0.4433], ["O", 0.471, 0.7551, 0.062], ["O", 0.3217, 0.0898, 0.5613], ["O", 0.9554, 0.2552, 0.1385], ["Ta", 0.796, 0.9502, 0.2157], ["O", 0.5051, 0.7824, 0.8138], ["O", 0.7461, 0.5409, 0.8628], ["O", 0.1888, 0.3113, 0.0888], ["O", 0.9603, 0.0305, 0.2253], ["O", 0.5048, 0.7624, 0.3116], ["O", 0.497, 0.6304, 0.5033], ["O", 0.0797, 0.4291, 0.2695], ["Ta", 0.3778, 0.3523, 0.8663], ["O", 0.5104, 0.9869, 0.9656], ["Ta", 0.6968, 0.1572, 0.4189], ["Ta", 0.8987, 0.3382, 0.6096], ["O", 0.0242, 0.4375, 0.4992], ["Ta", 0.1709, 0.4001, 0.4066], ["Ta", 0.9402, 0.5858, 0.4457], ["O", 0.2929, 0.8835, 0.7997], ["O", 0.5815, 0.5656, 0.2623], ["O", 0.8355, 0.5084, 0.5562], ["O", 0.7752, 0.7731, 0.2272], ["Ta", 0.2137, 0.7255, 0.7578], ["Ta", 0.9938, 0.8817, 0.5599], ["O", 0.893, 0.7011, 0.9994], ["O", 0.5182, 0.8696, 0.5833], ["O", 0.8946, 0.708, 0.7659], ["Ta", 0.427, 0.5927, 0.3607], ["O", 0.3012, 0.7109, 0.3696], ["O", 0.2263, 0.7496, 0.1571], ["O", 0.0904, 0.8126, 0.8856], ["O", 0.8379, 0.1279, 0.9377], ["O", 0.6845, 0.6205, 0.0783], ["Ta", 0.2693, 0.617, 0.0611], ["O", 0.8369, 0.205, 0.7113], ["Ta", 0.878, 0.6472, 0.1517], ["Ta", 0.4148, 0.857, 0.9377], ["O", 0.082, 0.0455, 0.5668], ["O", 0.111, 0.808, 0.6481], ["Ta", 0.5837, 0.3891, 0.2597], ["O", 0.3603, 0.5516, 0.1759], ["O", 0.7595, 0.0988, 0.1518], ["Ta", 0.1623, 0.9772, 0.8906], ["O", 0.2646, 0.2991, 0.3014], ["O", 0.6756, 0.318, 0.8904], ["O", 0.6584, 0.0973, 0.7897], ["O", 0.6621, 0.6557, 0.673], ["O", 0.6911, 0.3068, 0.3467], ["O", 0.4957, 0.4756, 0.9308], ["O", 0.7775, 0.0097, 0.3723], ["Ta", 0.6543, 0.4736, 0.9769], ["O", 0.1209, 0.5503, 0.0722], ["Ta", 0.3158, 0.2347, 0.1561], ["O", 0.8939, 0.485, 0.0956], ["O", 0.1701, 0.2564, 0.4927], ["O", 0.855, 0.5718, 0.3099], ["O", 0.8604, 0.2358, 0.4812], ["O", 0.0488, 0.2853, 0.6787], ["O", 0.0306, 0.8795, 0.4021], ["O", 0.9806, 0.9799, 0.8273], ["O", 0.9027, 0.7335, 0.526], ["O", 0.0886, 0.648, 0.4073], ["O", 0.2789, 0.9466, 0.0028], ["Ta", 0.5936, 0.7422, 0.1772], ["Ta", 0.5109, 0.7313, 0.6521], ["La", 0.1197, 0.0847, 0.3474], ["O", 0.2597, 0.4623, 0.9138], ["O", 0.1433, 0.5724, 0.7566], ["O", 0.4871, 0.2627, 0.1826], ["O", 0.6627, 0.3793, 0.1076], ["O", 0.2517, 0.314, 0.7448], ["O", 0.2358, 0.9231, 0.3463], ["O", 0.2947, 0.6984, 0.9155], ["Ta", 0.1963, 0.1593, 0.6323], ["Ta", 0.9118, 0.8241, 0.8978], ["O", 0.087, 0.0771, 0.0127], ["O", 0.9453, 0.4657, 0.7438], ["Ta", 0.1591, 0.7701, 0.3119], ["O", 0.8782, 0.9226, 0.0504], ["Ta", 0.65, 0.2521, 0.7264], ["O", 0.0381, 0.3638, 0.9299], ["O", 0.5561, 0.0943, 0.3591], ["O", 0.7343, 0.3878, 0.6742], ["O", 0.2707, 0.09, 0.1928], ["O", 0.0111, 0.7255, 0.2117]]}, "run_times": ["r²SCAN and HSE06 on the channel's crystal in our DFT code (8 atoms): 26 s on 16 vCPUs (Intel Xeon).", "melt, quench and vibrations of the glass with PET-MAD, 6 runs (102 atoms): 1,970 to 2,643 s each on 4 vCPUs (AMD EPYC).", "r²SCAN relaxation of the glass in our DFT code, 6 runs (102 atoms): 142 to 890 s each on 16 vCPUs (AMD EPYC, Intel Xeon).", "levels of the glass in our DFT code, once with HSE06 and twice with dielectric-dependent PBE0, 6 runs (102 atoms): 246 to 553 s each on 16 vCPUs (AMD EPYC).", "melt and quench of the insulator on the channel with PET-MAD, 10 runs (206 atoms): 891 to 1,404 s each on 16 vCPUs (AMD EPYC).", "r²SCAN relaxation of the stack in our DFT code, 10 runs (206 atoms): 92 to 307 s each on 16 vCPUs (AMD EPYC, Intel Xeon)."]}